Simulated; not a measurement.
{"formula": "Cr2Se2IBr", "space_group": "Pmm2", "property": "effective masses", "method": {"name": "r²SCAN+rVV10 without spin–orbit coupling or phonons, as the bare bands' conductivity masses, averaged over each edge's carriers at 300 K", "program": "The DFT code and BoltzTraP2 26.3.1", "known_error": "We have no test on magnets, whose masses depend strongly on the functional."}, "notes": ["The layers lie in the ab plane.", "A carrier's mass is the harmonic mean over directions.", "The distance to the next band is the least at one k-point, among the states within 0.1 eV of the edge.", "A density-of-states mass is that of one band with both spins which would hold as many carriers.", "Spin–orbit coupling on its heavy atoms can change the masses markedly.", "The moments are held in their order, which a real crystal may have lost at 300 K. Another order, even of nearly the same energy, can halve or double a heavy mass.", "Coordinates of k are in the reciprocal axes of the conventional cell.", "The remaining notes are on the crystal's structure and ground state.", "The ground state's two gaps alone don't show whether spin–orbit coupling has inverted the bands.", "Without a U, the gap in r²SCAN+rVV10 of a compound with moments on an open d shell can be several times too narrow.", "With spin–orbit coupling a gap in r²SCAN+rVV10 is usually too narrow, unless the bands are inverted, so it needn't be nearer the real one than the gap without.", "r²SCAN+rVV10 can choose the wrong magnetic order, or give one to a crystal that really has none."], "caution": "Some of these results are doubtful; see the notes after them.", "values": {"electron_mass_mₑ": 0.65, "electron_masses_by_direction_mₑ": {"along b": 0.23, "along a": 6.2, "along c": 14}, "electron_mass_within_layers_mₑ": 0.44, "electron_density_of_states_mass_mₑ": 2.7, "effective_density_of_conduction_states_at_300_K_per_cm3": 1.1e+20, "conduction_bottom_at": "zone-boundary point k = (0, 0, 0.5)", "distance_to_the_next_conduction_band_of_its_spin_eV": 0.01, "distance_to_the_conduction_bottom_of_the_other_spin_eV": 1.44, "hole_mass_mₑ": 0.28, "hole_masses_by_direction_mₑ": {"along b": 0.099, "along a": 2.7, "along c": 4.3}, "hole_mass_within_layers_mₑ": 0.19, "hole_density_of_states_mass_mₑ": 0.78, "effective_density_of_valence_states_at_300_K_per_cm3": 1.7e+19, "valence_top_at": "Γ", "distance_to_the_next_valence_band_of_its_spin_eV": 0.05, "distance_to_the_valence_top_of_the_other_spin_eV": 0.07}, "structure": {"cell": {"a": 3.696, "b": 5.013, "c": 8.259}, "sites": [["Cr", "1a", 0, 0, 0], ["Cr", "1d", 0.5, 0.5, 0.2571], ["Se", "1b", 0, 0.5, 0.0497], ["Se", "1c", 0.5, 0, 0.2077], ["I", "1b", 0, 0.5, 0.4948], ["Br", "1c", 0.5, 0, 0.7902]], "relaxed_in": "r²SCAN+rVV10", "starting_structure": "a calculated one, made by putting other elements into a structure from the Materials Project or the Crystallography Open Database and relaxing it with the learned potential PET-OMat"}, "ground_state": {"method": "r²SCAN+rVV10", "program": "dft", "energy_above_hull_meV_per_atom": 11, "magnetic_order": "ferromagnetic", "kind_of_order_is_decided_in_this_method": false}, "notes_on_the_results": {"notes": ["HSE06 puts the conduction bottom at zone-boundary point k = (0.5, 0, 0), so the electrons' masses may differ from these.", "The gap of these bands, 0.44 eV, is well under HSE06's, 0.96, but HSE06 can overstate the gaps of such compounds, so either may be the nearer.", "The real crystal may be a metal, without these band edges.", "The remaining notes are on the crystal's structure and ground state.", "The magnetic order is undecided, since the lowest states are too close to rank with confidence.", "The gap depends on the order: in r²SCAN+rVV10 and on the same k-points, another state, with opposed spins and no net moment, has a gap that is 0.10 eV wider."]}, "run_times": {"this_property": ["r²SCAN+rVV10 single point with band energies, 6 runs (6 atoms, 280 k-points, spin-polarised): from 11 s (bands at 244 k-points) to 38 s (bands at 320 k-points) on 16 vCPUs, summing to 2.5 min.", "r²SCAN+rVV10 single point with band energies (6 atoms, 280 k-points, bands at 1 k-point, spin-polarised): 57 s on 4 vCPUs (Intel Xeon).", "BoltzTraP2, band interpolation and Boltzmann transport (6 atoms, 7 bands, 779 irreducible k-points): 33 s on 4 vCPUs (Intel Xeon).", "Together these used 47 vCPU-minutes."]}}